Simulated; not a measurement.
{"formula": "MnScInSe3", "space_group": "Cmcm", "property": "refractive index and optical absorption", "method": {"name": "r²SCAN+rVV10 by independent particles, moved to HSE06's gap, without excitons, local fields, phonons or spin–orbit coupling", "program": "dft", "known_error": "We have no test on magnets, and in our tests on 54 other crystals with direct gaps over 1.2 eV, it missed the refractive index measured below the gap by 3% on average."}, "notes": ["In a magnet one shift for all transitions is crude, and those within an ion's own shell, which colour many such crystals, are missing. Its magnetic order, with its orbitals, has less symmetry than the given structure, and so adds to any difference between polarisations. Domains, or warmth, would average that part out.", "Spin–orbit coupling, which is left out, may change the gap and this spectrum.", "The onsets share the error of HSE06's gap. In our tests on eight chalcogenides of divalent manganese, HSE06 missed the measured gap by 0.3 eV on average, and was about 1 eV too narrow in the one oxide.", "The remaining notes are on the crystal's structure and ground state.", "Without a U, the gap in r²SCAN+rVV10 of a compound with moments on an open d shell can be several times too narrow.", "r²SCAN+rVV10 can choose the wrong magnetic order, or give one to a crystal that really has none."], "caution": "Some of these results are doubtful; see the notes after them.", "structure": {"cell": {"a": 3.919, "b": 13.971, "c": 10.567}, "sites": [["Mn", "4c", 0, 0.4426, 0.25], ["Sc", "4a", 0, 0, 0], ["In", "4c", 0, 0.738, 0.25], ["Se", "4c", 0, 0.057, 0.25], ["Se", "8f", 0, 0.3678, 0.0399]], "relaxed_in": "r²SCAN+rVV10", "starting_structure": "a calculated one from the Alexandria database"}, "values": {"refractive_index_at_long_wavelengths": 3.05, "electronic_permittivity": 9.3, "refractive_index_at_589_nm": 3.77, "refractive_index_at_589_nm_by_polarisation": {"along a": 3.66, "along b": 3.85, "along c": 3.8}, "birefringence_at_long_wavelengths": 0.018, "birefringence_at_589_nm": 0.186, "abbe_number": null, "onset_of_direct_absorption_at_1_per_μm_eV": 2.0, "onset_above_band_gap_eV": 0.32, "onset_of_direct_absorption_at_10_per_μm_eV": 2.43, "direct_absorption_at_589_nm_per_μm": 4.8, "efficiency_of_an_ideal_solar_cell_0.5_μm_thick_by_direct_absorption_percent": 18.8}, "ground_state": {"method": "r²SCAN+rVV10", "program": "dft", "energy_above_hull_meV_per_atom": 64, "magnetic_order": "antiferromagnetic"}, "notes_on_the_results": {"notes": ["Every transition is moved up by 0.66 eV, which makes the least direct gap 1.87 eV, as in HSE06. The band gap in HSE06 is 1.68 eV, and without phonons nothing is absorbed between the two.", "The transition across r²SCAN+rVV10's least direct gap is forbidden or nearly so: its Kane energy 2|p|²/m is under 0.01 eV. The first transition at that point whose mean Kane energy is 1 eV or more lies 1.20 eV higher.", "The polarisations' onsets lie close together: their spread, from where one reaches 1 per μm to where all do, is 0.04 eV.", "Up to 9 eV, the mean ε₂, smoothed, has a peak of 14 at 3.3 eV.", "Light of 589 nm lies above the direct gap, so the index there is the real part of a complex one, which we haven't tested and which can change fast with the wavelength. The mean index rises by 0.5507 from 656 to 486 nm, for an Abbe number of 5.0, which doesn't count, since the crystal absorbs at or near those wavelengths.", "Sunlight (AM1.5G) offers 23.2 mA/cm² above the band gap of 1.68 eV, of which a film 500 nm thick on a mirror, with no reflection at its front, absorbs 14.9 by direct transitions. With only the radiative loss of a perfect absorber with that gap, a film's efficiency would be 18.8%.", "The order of its spins splits polarisations that the given structure makes alike, so the spread of the onsets is unsure, and the birefringence may owe something to that order."]}, "run_times": {"this_property": ["HSE06 single point with band energies (24 atoms, 12 k-points, bands at 12 k-points, spin-polarised): 2.6 min on 32 vCPUs (AMD EPYC).", "r²SCAN+rVV10 single point with independent-particle optics, 2 runs (24 atoms, 72 k-points, spin-polarised): 87 s (1 k-point for the optics, 76 empty bands) and 43 min (146 empty bands) on 16 vCPUs (AMD EPYC).", "Together these used 13 vCPU-hours."]}}